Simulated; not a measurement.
{"formula": "Ti2FeNiIr2In2", "space_group": "P-4m2", "property": "Mössbauer parameters", "of": {"nucleus": "193Ir"}, "method": {"name": "r²SCAN", "program": "dft", "known_error": "These runs use the DFT code's usual PAW data, as the ground state did."}, "notes": ["The hyperfine field rests on the calculated magnetic order, leaves out its orbital and dipolar parts, which can be as large, and isn't given as a value. It has hardly been tested at this nucleus, and may be several times off.", "Spin–orbit coupling is left out, which can move the gradients at and beside Ir and In. In our tests it moved some heavy elements' by next to nothing, and Bi's in Bi₂Se₃ by over half.", "The gradients are those of the magnetic state, whose order, uneven filling of the orbitals or slight distortion can give a site a gradient or an asymmetry that the structure's symmetry forbids.", "The remaining notes are on the crystal's structure and ground state.", "r²SCAN puts the magnetic metals Cr, Fe and Co too low in energy beside many of their compounds, so one that has been made can seem unstable, most of all where that element is among its competing phases.", "r²SCAN can give a metal moments that are too large, or that the real one lacks, and can choose the wrong order."], "values": {"sites": {"Ir1": {"isomer_shift_mm_per_s": 0.7, "quadrupole_splitting_mm_per_s": 1.33, "Vzz_1e21_V_per_m2": 8.6, "asymmetry": 0, "Vzz_axis": "along c", "contact_hyperfine_field_T": null}, "Ir2": {"isomer_shift_mm_per_s": 0.43, "quadrupole_splitting_mm_per_s": -1.22, "Vzz_1e21_V_per_m2": -7.89, "asymmetry": 0, "Vzz_axis": "along c", "contact_hyperfine_field_T": null}}, "mean_isomer_shift_mm_per_s": 0.56}, "structure": {"cell": {"a": 4.4, "c": 6.258}, "sites": [["Ti", "2g", 0, 0.5, 0.2455], ["Fe", "1a", 0, 0, 0], ["Ni", "1c", 0.5, 0.5, 0.5], ["Ir", "1b", 0.5, 0.5, 0], ["Ir", "1d", 0, 0, 0.5], ["In", "2g", 0, 0.5, 0.7471]], "relaxed_in": "r²SCAN", "starting_structure": "a calculated one from the Open Quantum Materials Database"}, "ground_state": {"method": "r²SCAN", "program": "dft", "energy_above_hull_meV_per_atom": 106, "magnetic_order": "antiferromagnetic"}, "notes_on_the_results": {"notes": ["The parameters are for atoms at rest. Velocities are for the γ ray of 73 keV. The splitting has the sign of eQVzz, for the ground level's tabulated quadrupole moment Q of +751 mb (Stone, IAEA, INDC(NDS)-0833, 2021). A site's number counts its element's sites in the structure's order.", "At Ir1 the calculation gives a contact hyperfine field of zero.", "At Ir2 the calculation gives a contact hyperfine field of size 6.6 T.", "By Löwdin's projections in the DFT code, Ir1's d orbitals hold 8.12 electrons, and dxy + dx²−y² − (dxz + dyz)/2 − dz² is −0.02, with z along the axis of Vzz; Ir2's d orbitals hold 8.16 electrons, and dxy + dx²−y² − (dxz + dyz)/2 − dz² is +0.02, with z along the axis of Vzz. These counts move charge from anions to cations, so they compare only between sites with like neighbours, and to about 0.03 electron. A positive imbalance makes Vzz more positive, but uneven p orbitals, which aren't counted, often outweigh it.", "The isomer shift is against Ir metal, from the density at the nucleus by a straight line that is fitted to the measured shifts of 7 sites. So few sites make the known error itself unsure, and five of them are complex ions, which we calculated in salts of our own choice."]}, "run_times": {"this_property": ["r²SCAN single point with electric field gradients (16 atoms, 700 k-points, spin-polarised): 7.6 min on 16 vCPUs (Intel Xeon).", "r²SCAN single point with electric field gradients on a coarser k-mesh as a check (16 atoms, 360 k-points, spin-polarised): 5.2 min on 4 vCPUs (Intel Xeon).", "r²SCAN single point (16 atoms, 360 k-points, spin-polarised): 53 s on 16 vCPUs (Intel Xeon).", "Together these used 2.6 vCPU-hours."]}}